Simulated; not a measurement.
{"formula": "C2H7NO2S", "space_group": "P2_1/c", "property": "orbital make-up of the electronic states", "method": {"name": "r²SCAN+rVV10, with Löwdin's projections of the states", "program": "our DFT code", "known_error": "In our tests on 61 crystals, our DFT code and VASP agreed within 0.05 eV on a centre and 1 point on a share nine times in ten, but another choice of orbitals often changes a share by 10 to 60% of itself, and typically moves a centre by 0.1 eV, or by 0.3 for an early metal's d and 0.7 for a metal's p."}, "notes": ["Our DFT code projects the states on free atoms' orbitals, made orthogonal by Löwdin's method, and our own script averages over energy, so counts and shares are approximate.", "A shell's centre is the mean energy of the middle 80% of its filled states, over all its element's atoms, and its marks are the means around their 10% and 90% points. Its count includes its share of the bonds, so a formally empty shell has one too.", "Energies are from the valence-band top, and states are counted down to −12 eV. A shell may have gaps between its marks, so its centre is a mean and needn't be a level. Weight in a distant band can pull a mark far out, and the centre too.", "The shares of the highest filled and the lowest empty state are means over any states that are degenerate with them. Those within 0.3 eV can differ, since a flatter band nearby can outweigh that state.", "The remaining notes are on the crystal's structure and ground state.", "In a crystal of molecules, the gap in r²SCAN+rVV10 was typically 35 to 45% narrower than by G₀W₀ in our tests."], "caution": "Some of these results are doubtful; see the notes after them.", "structure": {"cell": {"a": 6.721, "b": 8.489, "c": 8.452, "beta": 105.37}, "sites": [["C", "4e", 0.1377, 0.1461, 0.3244], ["C", "4e", 0.344, 0.5237, 0.237], ["H", "4e", 0.0809, 0.686, 0.6458], ["H", "4e", 0.1089, 0.0433, 0.3931], ["H", "4e", 0.1906, 0.1053, 0.2203], ["H", "4e", 0.2256, 0.066, 0.6965], ["H", "4e", 0.2582, 0.217, 0.4044], ["H", "4e", 0.3817, 0.5808, 0.1331], ["H", "4e", 0.4818, 0.0285, 0.818], ["O", "4e", 0.1925, 0.584, 0.4818], ["O", "4e", 0.4043, 0.7097, 0.895], ["N", "4e", 0.0449, 0.7463, 0.2346], ["S", "4e", 0.2527, 0.6664, 0.3515]], "relaxed_in": "r²SCAN+rVV10", "starting_structure": "a measured one from the Crystallography Open Database"}, "values": {"filled_shells": {"C 2p": {"electrons_per_atom": 3.3, "centre_eV": -4.35, "lower_mark_eV": -6.6, "upper_mark_eV": -2.0}, "H 1s": {"electrons_per_atom": 0.7, "centre_eV": -5.23, "lower_mark_eV": -10.7, "upper_mark_eV": -2.1}, "O 2p": {"electrons_per_atom": 4.8, "centre_eV": -2.68, "lower_mark_eV": -6.3, "upper_mark_eV": -1.1}, "N 2p": {"electrons_per_atom": 4.1, "centre_eV": -4.21, "lower_mark_eV": -10.2, "upper_mark_eV": -0.2}, "S 3p": {"electrons_per_atom": 1.5, "centre_eV": -6.33, "lower_mark_eV": -9.7, "upper_mark_eV": -3.8}}, "shares_within_0.3_eV_of_the_valence_band_top_percent": {"N 2p": 64, "C 2p": 12, "H 1s": 12, "O 2p": 4, "S 3p": 1, "the rest": 6}, "shares_within_0.3_eV_of_the_conduction_band_bottom_percent": {"H 1s": 42, "C 2p": 9, "S 3p": 3, "O 2p": 2, "N 2p": 1, "the rest": 43}, "shares_of_the_highest_filled_state_percent": {"N 2p": 64, "C 2p": 14, "H 1s": 12, "O 2p": 4, "S 3p": 1, "the rest": 6}, "shares_of_the_lowest_empty_state_percent": {"H 1s": 43, "C 2p": 9, "S 3p": 2, "O 2p": 1, "N 2p": 1, "the rest": 44}}, "ground_state": {"method": "r²SCAN+rVV10", "program": "our DFT code", "energy_above_hull_meV_per_atom": 190, "magnetic_order": "none"}, "notes_on_the_results": {"notes": ["What a shell has below the lowest energy that is counted, as in the 2s bands of N, O and F, is left out, so its count can be short. That limit may run through a band here, so the marks and centres of H 1s and N 2p may depend on it.", "The rest of the states lies in shells that aren't named, such as most elements' outer s, or in no orbital, as between the atoms. At the conduction-band bottom it is so large that the named shells are a poor description.", "The remaining notes are on the crystal's structure and ground state.", "Its volume ends 6% smaller than in the measured structure from which it began. The calculation leaves out thermal and zero-point expansion.", "Another structure of this formula, one from the Materials Project in space group P-1, made of separate C₂H₆O₄NS₂ and C₂H₈N groups, lies 13 meV per atom below the crystal."]}, "run_times": {"this_property": ["Our DFT code, r²SCAN+rVV10 single point with density of states (52 atoms, 36 k-points, 441-point k-mesh for the density of states): 48 s on 16 vCPUs (AMD EPYC)."]}}